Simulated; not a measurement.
{"formula": "Nb5Ge2.25Ga0.75", "space_group": "I4/mcm", "property": "random alloy", "of": {"alloy": "Nb5(Ge1-xGax)3", "x": 0.25}, "method": {"name": "r²SCAN on a special quasirandom cell of 64 atoms, at 0 K and without the entropy of mixing", "program": "The DFT code, and icet 4.0 for the arrangement", "known_error": "We have no test on such alloys, and in our tests on eight alloys of two metals, the mixing energy missed the measured or fitted one by 17 meV per atom on average, and by 48 in Cu–Au."}, "notes": ["Neither end member was found to have moments, and the cell was calculated without spin.", "The distances are means over each shared site's 10 nearest atoms.", "Ga is spread evenly over 2 kinds of site, though real atoms may prefer one."], "values": {"mixing_energy_meV_per_atom": -7.0, "interaction_parameter_eV_per_shared_site": -0.099, "formation_energy_eV_per_atom": -0.517, "density_g_per_cm3": 8.46, "volume_Å3_per_atom": 16.69, "volume_above_vegards_law_percent": -0.1, "mean_nearest_neighbour_distances_Å": {"Nb–Ge": 2.78, "Nb–Ga": 2.79, "Ge–Ge": 2.58, "Ge–Ga": 2.53}}, "structure": {"cell": {"a": 10.221, "c": 5.113}, "sites": [["Nb", "4b", 0, 0.5, 0.25], ["Nb", "16k", 0.0758, 0.2218, 0], [{"Ge": 0.75, "Ga": 0.25}, "4a", 0, 0, 0.25], [{"Ge": 0.75, "Ga": 0.25}, "8h", 0.1653, 0.6653, 0]], "relaxed_in": "r²SCAN", "starting_structure": "one between the relaxed Nb5Ge3 and Nb5Ga3, both begun in the structure of Nb5Ge3, which is a calculated one from the Materials Project"}, "ground_state": {"method": "r²SCAN", "program": "dft", "energy_above_hull_meV_per_atom": 13}, "notes_on_the_results": {"notes": ["Among measured and predicted phases the hull is of Nb5GaGe2 (I4/mcm) and Nb5Ge3 (I4/mcm), and lies 20 meV per atom below the end members in this structure, from which the mixing energy is taken.", "The mixing energy takes the end members on the cell's own k-points, and would be −6.7 meV per atom with them on their usual meshes. In our tests on small cells of metals, the k-points left errors of up to 4 meV per atom in the mixing energy.", "The structure is the supercell's average, in Nb5Ge3's symmetry, and the atoms lie up to 0.03 Å from its sites. A learned potential took the relaxation's first steps, and DFT finished it.", "The formation energy is relative to bcc Nb, diamond Ge and α-Ga."]}, "run_times": {"this_property": ["r²SCAN single point, 5 runs (16 atoms): from 18 s (45 k-points, spin-polarised) to 44 s (160 k-points, spin-polarised, light settings) on 4 vCPUs (AMD EPYC), summing to 2.3 min.", "r²SCAN relaxation (16 atoms, 160 k-points, 5 steps): 7 s on 16 vCPUs (AMD EPYC).", "r²SCAN single point with band energies (16 atoms, 160 k-points, bands at 129 k-points): 16 s on 16 vCPUs (AMD EPYC).", "The learned potential PET-MAD, first guess at the structure, which DFT may not use (16 atoms): 10 s on 4 vCPUs (Intel Xeon).", "r²SCAN single point, 7 runs (16 atoms): from 14 s (160 k-points, light settings) to 1.8 min (400 k-points) on 4 vCPUs (Intel Xeon), summing to 4.2 min.", "r²SCAN single point, 7 runs: from 12 s (16 atoms, 160 k-points, spin-polarised, light settings) to 5.1 min (64 atoms, 100 k-points) on 16 vCPUs, summing to 7.1 min.", "r²SCAN relaxation, 2 runs: 15 s (16 atoms, 160 k-points, 6 steps) and 5.7 min (64 atoms, 48 k-points, 4 steps) on 16 vCPUs (Intel Xeon).", "r²SCAN single point with band energies (16 atoms, 160 k-points, bands at 129 k-points): 30 s on 16 vCPUs (Intel Xeon).", "The learned potential PET-MAD, relaxations of the shaken end members, with the choice of their supercell (64 atoms): 35 s on 4 vCPUs (Intel Xeon).", "icet and the learned potential PET-MAD, search for a special quasirandom structure, and its relaxation to start DFT from (64 atoms): 38 s on 4 vCPUs (AMD EPYC).", "Together these used 4.2 vCPU-hours.", "Its runs, timed or not, include those on its pure end members."]}}